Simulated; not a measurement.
{"material": "amorphous HfAl₂O₅", "defect": "Zr in place of Hf", "method": "These results are calculated by density functional theory, in the hybrid HSE06 unless a key names another functional. The film is modelled by 6 periodic cells, with no surface, which were chosen from 8 for a low energy and a wide gap. First the learned potential PET-MAD-S 1.6 quenched them from the melt at about 70 K/ps, with springs to keep hot anions from pairing. r²SCAN then aged each by keeping whichever of over 100 local disturbances lowered it, and r²SCAN+rVV10 relaxed it to zero stress. Plain r²SCAN then relaxed its atoms once more. Each site is a random Hf atom of a cell. The film only relaxes about the defect, and isn't melted or annealed with it, so an impurity that was there during growth may be bonded otherwise. Our plane-wave PAW DFT code relaxed each charge at fixed volume and spin, first in r²SCAN (500 eV) from distorted starts and from the neighbouring charges' structures, and then in HSE06 (450 eV) from the best of those, at the k-point (¼, ¼, ¼), with Γ too for the band edges. Spin–orbit coupling and zero-point motion are left out. Charged cells have Kumagai and Oba's correction, and vertical levels that of Gake et al., both in our own code, with the film's dielectric constants from perturbation theory in r²SCAN, at Γ in one to three of its cells.", "known_error": "In our tests, mostly on vacancies, H and main-group guests in oxides and nitrides, a site's thermodynamic level in HSE06 moved by 0.05 eV in VASP at the same structures (root mean square), by 0.2 in a cell four times as large, and by 0.2 with 60% more starts, which moved a mean of six sites by 0.1. Most hardly moved, and a few by 1 eV or more. Those starts moved HSE06's vertical levels by 0.4 eV, and formation energies in both HSE06 and r²SCAN by 0.2, apart from two sites in Si₃N₄. Where we compared them, HSE06's gaps of such cells lay from about 1.5 eV under measured ones (SiO₂ and AlN) to about 1 over (Nb₂O₅), so whether a level near an edge is in a real film's gap isn't settled.", "check_against_measurements": "In HSE06, eleven vertical levels in amorphous oxides were 0.9 eV from measured absorption, photoemission and detrapping energies (root mean square), which misses our bar of 0.6, though an absorption also has the attraction that these leave out. The error in a change was 1.2 eV, against 2.1 for predicting none. HSE06's thermodynamic levels in two silicate glasses failed against redox potentials in melts: under 80% of pairs were in order, and changes were worse than predicting none. A melt compensates each charge and these cells don't, and the errors follow the defect's charge, by about 1 eV for each unit.", "definitions": "A level is the Fermi level at which two relaxed charges are equal in energy, whatever barrier lies between them. A vertical level keeps the atoms of its first charge, and has no attraction between electron and hole. Each method's edges are its own highest filled and lowest empty levels of the same cell with nothing added. They can be tail states, and they and the film's own traps can lie on the miscoordinated atoms that a fast quench leaves. U is the level at which a charge gains an electron less that at which it loses one. It is given only at sites where every carrier is on or beside the defect, and the spin on the Zr changes in both steps with no bond between anions made or broken, so its mean needn't be the difference of the mean levels. A carrier counts as spread if under about half of it lies in a sphere of 15 atoms' volume. So small a cell can't hold a shallow, hydrogen-like state. A state with no unpaired electron is spin-restricted. Each method has its own state of each charge, which is the lowest that it found, except that one with a spread carrier has to be 0.7 eV lower to count, and one with a carrier trapped elsewhere 0.5 eV. Charges that weren't tried can be lower, as the film itself can trap further carriers. A bond is any contact within 0.45 Å of the covalent radii's sum that no third atom bridges at over 80°. Formation energies have the Fermi level at the method's own valence edge, and exchange atoms with ω-Zr and hcp Hf. They leave out what the glass itself gained, where undoing the defect shows a gain. If the Zr held all the change, its formal valence would be the charge plus 4. An atom's spin or share is that in its Voronoi cell.", "charges_tried": ["+1", "0", "−1"], "site": "6 of 6", "place_angstrom": [2.41, 3.09, 0.57], "bonds_of_the_Hf_that_was_there_in_r2scan": "O at 2.04, O at 2.09, O at 2.13, O at 2.14, O at 2.18, O at 2.18, O at 2.21 Å", "the_host_cells_atoms_by_number_of_bonds_in_r2scan": {"Al": {"4": 12, "5": 16}, "Hf": {"5": 1, "6": 6, "7": 6, "8": 1}, "O": {"2": 1, "3": 59, "4": 10}}, "structure_before_relaxing_made_from_the_r2scan_host": {"lattice_angstrom": [[10.791, 0.1, -0.042], [0.098, 10.955, 0.252], [-0.041, 0.252, 10.757]], "positions_angstrom": {"Al1": [6.26, 1.24, 0.0], "Al2": [2.2, 8.17, 2.0], "Al3": [8.25, 2.68, 8.55], "Al4": [1.73, 4.39, 8.65], "Al5": [5.03, 7.85, 1.93], "Al6": [6.22, 3.87, 6.17], "Al7": [8.32, 8.06, 10.44], "Al8": [5.21, 2.36, 2.54], "Al9": [2.79, 6.66, 9.93], "Al10": [5.79, 10.55, 2.61], "Al11": [7.37, 8.32, 4.0], "Al12": [9.44, 3.88, 0.47], "Al13": [7.8, 1.38, 5.52], "Al14": [8.97, 5.98, 2.09], "Al15": [10.79, 7.15, 8.44], "Al16": [3.87, 10.4, 11.01], "Al17": [1.21, 5.73, 1.28], "Al18": [8.58, 11.52, 2.58], "Al19": [5.78, 8.23, 9.68], "Al20": [8.44, 5.61, 4.8], "Al21": [10.71, 4.69, 6.47], "Al22": [3.26, 4.06, 3.18], "Al23": [4.01, 8.1, 4.74], "Al24": [6.09, 8.08, 6.47], "Al25": [4.8, 5.66, 8.22], "Al26": [1.66, 9.48, 9.8], "Al27": [0.92, 7.46, 5.62], "Al28": [5.47, 5.59, 3.84], "Hf29": [10.23, 8.89, 2.64], "Hf30": [9.37, 9.44, 5.95], "Hf31": [7.17, 10.64, 8.34], "Hf32": [10.33, 0.57, 7.71], "Hf33": [10.05, 2.88, 3.55], "Hf34": [2.32, 0.38, 2.7], "Hf35": [3.43, 1.25, 8.37], "Hf36": [2.83, 5.14, 5.9], "Hf37": [5.97, 4.76, 0.58], "Hf38": [10.67, 1.09, 0.13], "Hf39": [4.91, 0.54, 5.57], "Hf40": [1.71, 1.91, 5.59], "Hf41": [7.77, 5.65, 8.47], "O42": [0.86, 5.72, 5.5], "O43": [2.72, 6.77, 0.94], "O44": [7.21, 1.45, 9.35], "O45": [5.57, 7.2, 4.8], "O46": [9.09, 5.53, 6.43], "O47": [10.81, 8.14, 6.98], "O48": [5.6, 0.9, 3.52], "O49": [2.68, 7.49, 5.71], "O50": [5.9, 4.79, 9.34], "O51": [7.29, 10.73, 6.12], "O52": [8.58, 4.13, 9.64], "O53": [1.34, 9.62, 2.91], "O54": [8.56, 1.6, 7.09], "O55": [5.67, 6.25, 2.12], "O56": [6.11, 2.66, 1.03], "O57": [10.48, 11.08, 5.95], "O58": [9.45, 4.78, 3.56], "O59": [13.15, 9.38, 0.61], "O60": [-0.23, 8.3, 4.61], "O61": [5.24, 0.49, 7.6], "O62": [3.12, 10.33, 9.27], "O63": [6.23, 6.52, 7.42], "O64": [3.43, 2.3, 2.33], "O65": [1.74, 5.21, 10.32], "O66": [4.63, 0.95, 10.21], "O67": [6.18, 8.89, 2.85], "O68": [10.48, 3.11, 5.49], "O69": [4.88, 9.38, 5.66], "O70": [2.99, 0.43, 4.6], "O71": [7.94, 4.74, 1.31], "O72": [0.72, 7.22, 2.28], "O73": [6.04, 8.93, 8.05], "O74": [3.65, 8.19, 3.02], "O75": [0.9, 1.64, 3.52], "O76": [6.84, 4.92, 4.86], "O77": [8.54, 1.55, 3.9], "O78": [2.66, 2.94, 9.29], "O79": [6.27, 2.23, 5.59], "O80": [9.27, 2.2, 1.54], "O81": [0.21, 5.32, 8.19], "O82": [8.55, 9.76, 3.69], "O83": [9.18, 7.19, 9.13], "O84": [7.08, 11.22, 1.61], "O85": [5.12, 3.91, 3.25], "O86": [10.29, 5.37, 1.04], "O87": [3.62, 1.88, 6.47], "O88": [7.38, 3.86, 7.48], "O89": [9.89, 10.69, 1.68], "O90": [5.02, 8.71, 0.38], "O91": [1.57, 3.71, 6.96], "O92": [3.66, 5.63, 4.08], "O93": [1.4, 7.78, 9.37], "O94": [8.26, 6.88, 3.54], "O95": [2.59, 3.49, 4.71], "O96": [9.1, 9.95, 7.92], "O97": [0.3, 10.55, 9.79], "O98": [7.71, 8.2, 5.74], "O99": [4.42, 7.06, 9.39], "O100": [9.05, 7.74, 1.29], "O101": [0.27, 3.23, 10.95], "O102": [1.8, 1.01, 0.75], "O103": [1.81, 4.34, 2.19], "O104": [6.94, 6.92, 10.24], "O105": [2.96, 5.63, 8.12], "O106": [7.37, 9.47, 10.03], "O107": [9.83, 1.94, 9.12], "O108": [1.49, 0.99, 7.46], "O109": [4.17, 10.64, 2.01], "O110": [4.07, 4.28, 0.65], "O111": [4.7, 4.6, 6.67], "Zr112": [2.41, 3.09, 0.57]}}, "gap_in_hse06_ev": 5.51, "gap_in_r2scan_ev": 4.44, "levels": [{"charges": "+1/0", "above_valence_edge_in_hse06_ev": 0.92, "below_conduction_edge_in_hse06_ev": 4.59, "above_valence_edge_in_r2scan_ev": 0.18, "notes_on_hse06": ["Here the spin changes on the atoms beside the Zr, and hardly on the Zr itself."]}, {"charges": "0/−1", "above_valence_edge_in_hse06_ev": 4.93, "below_conduction_edge_in_hse06_ev": 0.58, "above_valence_edge_in_r2scan_ev": 4.12, "notes_on_hse06": ["Here a carrier lies mainly on the film's atoms beyond the defect's first neighbours at charge −1, in a trap that the film has anyway or that the defect made."]}], "vertical_levels": [{"from_charge": "+1", "to_charge": "0", "above_valence_edge_in_hse06_ev": 2.55, "below_conduction_edge_in_hse06_ev": 2.96}, {"from_charge": "0", "to_charge": "+1", "above_valence_edge_in_hse06_ev": -0.49, "below_conduction_edge_in_hse06_ev": 6.0, "notes_on_hse06": ["Here it lies within the valence band."]}], "states_in_hse06": [{"charge": "+1", "unpaired_electrons": 1, "carriers": "on or beside the defect", "lowest_of_the_charges_tried_at_fermi_levels": "below 0.92 eV", "formation_energy_in_r2scan_ev": 0.01, "correction_included_in_hse06_ev": 0.05, "bonds_of_the_added_Zr": "O at 2.06, O at 2.08, O at 2.12, O at 2.12, O at 2.17, O at 2.19, O at 2.22 Å", "atoms_with_most_spin": [{"atom": "O110", "spin": 0.83, "from_the_added_atom_angstrom": 2.2, "bonds": "Hf at 2.12, Zr at 2.19 Å"}, {"atom": "O56", "spin": 0.11, "from_the_added_atom_angstrom": 3.7, "bonds": "Al at 1.77, Al at 1.80, Hf at 2.19 Å"}], "unpaired_electrons_tried_in_either_method": [1], "starts": {"HSE06": 3, "r²SCAN": 8}, "largest_force_ev_per_angstrom": 0.025, "relaxed_positions_of_atoms_that_moved_over_0.15_angstrom": {"Hf37": [6.14, 4.89, 0.53], "O56": [5.96, 2.75, 0.97]}}, {"charge": "0", "unpaired_electrons": 0, "lowest_of_the_charges_tried_at_fermi_levels": "above 0.92 eV and below 4.93 eV", "formation_energy_in_r2scan_ev": 0.18, "bonds_of_the_added_Zr": "O at 2.03, O at 2.10, O at 2.14, O at 2.15, O at 2.19, O at 2.19, O at 2.22 Å", "unpaired_electrons_tried_in_either_method": [0], "starts": {"HSE06": 1, "r²SCAN": 9}, "largest_force_ev_per_angstrom": 0.035}, {"charge": "−1", "unpaired_electrons": 1, "carriers": "some trapped elsewhere in the film", "lowest_of_the_charges_tried_at_fermi_levels": "above 4.93 eV", "formation_energy_in_r2scan_ev": 4.3, "correction_included_in_hse06_ev": 0.21, "bonds_of_the_added_Zr": "O at 2.03, O at 2.11, O at 2.12, O at 2.13, O at 2.18, O at 2.19, O at 2.24 Å", "atoms_with_most_spin": [{"atom": "Hf33", "spin": 0.43, "from_the_added_atom_angstrom": 4.8, "bonds": "O at 1.98, O at 2.01, O at 2.06, O at 2.06, O at 2.76 Å"}, {"atom": "Al13", "spin": 0.21, "from_the_added_atom_angstrom": 7.5, "bonds": "O at 1.80, O at 1.83, O at 1.85, O at 1.87, O at 2.22 Å"}], "unpaired_electrons_tried_in_either_method": [1], "starts": {"HSE06": 2, "r²SCAN": 8}, "largest_force_ev_per_angstrom": 0.012, "relaxed_positions_of_atoms_that_moved_over_0.15_angstrom": {"Al11": [7.29, 8.16, 4.04], "Al13": [7.92, 1.27, 5.43], "Al18": [8.49, 11.69, 2.22], "Al20": [8.43, 5.45, 4.83], "Hf33": [9.85, 2.69, 3.87], "O54": [8.36, 1.47, 7.2], "O57": [10.0, 11.24, 5.81], "O58": [9.4, 4.6, 3.6], "O60": [-0.09, 8.36, 4.62], "O68": [10.64, 3.09, 5.67], "O75": [0.85, 1.59, 3.66], "O77": [8.32, 1.34, 3.61], "O80": [9.18, 2.17, 1.24], "O82": [8.56, 9.46, 3.79], "O84": [6.96, 11.16, 1.5], "O94": [8.24, 6.73, 3.58], "O108": [1.45, 0.93, 7.32]}}]}